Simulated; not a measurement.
{"formula": "Cs2UIBr5", "space_group": "I4mm", "property": "band gap", "method": {"name": "HSE06, without phonons or spin–orbit coupling", "program": "dft", "known_error": "We have no test on such magnets, and in our tests on four magnetic dioxides of actinides HSE06 missed the measured gap by 0.3 eV on average."}, "notes": ["The least direct gap is taken within one spin.", "Spin–orbit coupling, which is left out, splits a partly filled f shell, and may change this gap markedly.", "Coordinates of k are in the reciprocal axes of the conventional cell.", "The remaining notes are on the crystal's structure and ground state.", "The ground state's moments on uranium are the spins alone, without the orbital moments that spin–orbit coupling brings. The real moments on uranium, and their order, may be quite different, or they may vanish.", "r²SCAN+U can choose the wrong magnetic order, or give one to a crystal that really has none."], "caution": "The crystal's structure or ground state is in some doubt; see the notes after the results.", "structure": {"cell": {"a": 8.027, "c": 11.514}, "sites": [["Cs", "4b", 0, 0.5, 0], ["U", "2a", 0, 0, 0.2485], ["I", "2a", 0, 0, 0.5126], ["Br", "2a", 0, 0, 0.0059], ["Br", "8c", 0.2448, 0.2448, 0.2527]], "relaxed_in": "r²SCAN+U (U = 1 eV on uranium)", "starting_structure": "a calculated one from the Alexandria database"}, "values": {"band_gap_eV": 2.93, "gap_type": "indirect", "least_direct_gap_eV": 3.06, "least_direct_gap_at": "zone-boundary point k = (0.5, 0, 0.5)", "band_gap_with_spin_orbit_eV": null, "sizes_of_the_largest_moments_within_atomic_spheres_μB": {"U": 1.94}}, "ground_state": {"method": "r²SCAN+U", "program": "dft", "energy_above_hull_meV_per_atom": 4, "band_gap_eV": 1.66, "band_gap_with_spin_orbit_eV": 1.5, "magnetic_order": "ferromagnetic", "kind_of_order_is_decided_in_this_method": false}, "notes_on_the_results": {"notes": ["Both edges belong to the majority spin.", "HSE06 with spin–orbit coupling isn't set up here for magnets. The change that the coupling makes in r²SCAN+U would leave a gap of 2.77 eV, but what it does to this partly filled shell there needn't hold in HSE06.", "The remaining notes are on the crystal's structure and ground state.", "The magnetic order is undecided, since the lowest states are too close to rank with confidence. The spins lie 8.0 Å or more apart and hardly couple, so they would be paramagnetic at all but the lowest temperatures.", "The gap depends on the order: in r²SCAN+U and on the same k-points, another state, with opposed spins and no net moment, has a gap that is 0.06 eV wider.", "An order of the f orbitals strains the crystal by up to 0.4% and shifts atoms by up to 0.04 Å, which is averaged out in the structure that is given."]}, "run_times": {"this_property": ["HSE06 single point with band energies, 2 runs (9 atoms, 3×3×3 k-mesh, bands at 8 k-points, spin-polarised): 11 to 13 min each on 16 vCPUs (Intel Xeon).", "PBEsol+U single point, 2 runs (9 atoms, 8 k-points, spin-polarised): 15 s to 2.1 min each on 4 vCPUs (Intel Xeon).", "PBEsol+U search for the lowest filling of the orbitals (9 atoms, 8 k-points, spin-polarised, light settings): 3.3 min on 4 vCPUs (Intel Xeon).", "Together these used 6.6 vCPU-hours."]}}